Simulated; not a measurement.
{"material": "amorphous SiO₂/largely crystalline HfO₂ with an oxide layer of 75% Dy and 25% Ba", "family": "dipole layers between amorphous silica and largely crystalline hafnia", "design": {"dopant": "Dy", "codopant": "Ba", "share": 25}, "added_cations_1e14_per_cm2": {"Ba": 1.81, "Dy": 5.44}, "method": "Learned potentials made this structure. NEP89 quenched the two films, and PET-MAD relaxed them, and then, with every mass set to 25 u, melted the middle of the stack at 5000 K, held it at 3200 K for 4.5 ps, cooled it to 1400 K in 9 ps and then to 100 K, and relaxed it. r²SCAN in our DFT code at 500 eV (PAW, Γ point, dipole correction) then relaxed it for up to 12 steps, towards 0.12 eV/Å. Atoms tagged 0 stayed where the potentials put them, and those tagged 2 moved as one body. The undoped stacks' and crystalline oxides' values were calculated beforehand in our DFT code, with the same PAW files. A threshold shift is the vacuum step of a blank, which is the same stack with a layer of HfO₂, less this stack's. The learned potential is poor for open 4f shells, so it melted Y in place of Dy, and only the DFT relaxation tells the two apart. There Dy is trivalent, with its 4f electrons held in the core, so their levels are left out of the gap.", "check_against_measurements": "This method missed its check: for six elements, differences between mean shifts were 0.32 V off, where 0.25 was allowed and predicting no change gives 0.44. That supports a large change's direction, and not its size. The other quantities are unchecked. No measured shift was compared for Ba. Measured with Dy alone, in other stacks: about −0.25 V from a 1 nm cap, of which an unknown share reached the interface (Van Elshocht et al., Journal of Vacuum Science and Technology B 27, 209, 2009).", "limits": "There is no silicon channel, gate metal or fixed charge, and the layer was put at the interface by hand. The potentials have no explicit long-range electrostatics. PET-MAD's energies favour large dipoles more than r²SCAN's do, so it probably exaggerates differences between layers. The slab's free faces can set its gap. The melt's height is fixed by an assumed volume for each oxide, which the added thickness mostly repeats.", "note": "This is one small glass. Its step scatters from glass to glass by 0.6 to 1.2 V, depending on the layer, so only the mean of many is a prediction. A state's shares are as our DFT code divides it among the atoms, and another division would give other shares.", "caution": "Some of these results are doubtful; see the notes after them.", "zero_of_the_shifts": "The blank only adds HfO₂ to HfO₂, which should shift nothing, yet its vacuum step lies 0.26 ± 0.05 V from that of the stack with no layer, for an unknown cause. So the zero of these shifts is unsure by about that much, and those from the blank were mostly more negative than the measured ones.", "threshold_shift_of_all_cells_V": {"mean": -0.667, "standard_error": 0.075, "cells": 128, "mean_from_the_stack_with_no_layer": -0.402}, "r2SCAN": {"vacuum_step_hafnia_less_silica_eV": -1.327, "slab_gap_eV": 4.087, "highest_filled_state_shares": {"O": 0.95, "Si": 0.01, "Hf": 0.02, "Ba": 0.01, "Dy": 0.02}, "lowest_empty_state_shares": {"O": 0.41, "Si": 0.0, "Hf": 0.59, "Ba": 0.0, "Dy": 0.0}, "threshold_shift_V": -0.135, "largest_force_left_eV_per_angstrom": 0.116, "dopants": {"Ba": {"effective_coordination_number": 5.83, "oxygen_bond_angstrom": 2.762, "share_of_its_oxygens_on_Si": 0.67, "share_of_its_oxygens_on_Hf": 0.5}, "Dy": {"effective_coordination_number": 5.49, "oxygen_bond_angstrom": 2.26, "share_of_its_oxygens_on_Si": 0.3, "share_of_its_oxygens_on_Hf": 0.74}}, "Si_O_Si_bridges": 43, "oxygens_on_one_Si": 10, "O_O_bonds": 0}, "structure_from_the_learned_potentials": {"cell_angstrom": [10.5, 10.5, 29.0], "elements": "O Si O O O O O O O O O O O Si Si Si O O Si Si O O O O Si Si O Si Si O Si O Si O O O O Si O Si Si O O O Si O O O O O Si O O O O O O O Si O Si O Si O O Si Si Si Si O O O Hf O O Hf Hf O O O O O O O O O O O O Hf O O O Hf O Hf O O O O O O Hf O Hf O O Hf Hf Hf O O Hf O O O Hf Hf O O O O Hf O Hf Hf O Hf O Hf O Hf O O Hf Hf O O O Hf O O O Hf O O Ba Dy Dy O O O Dy O O Dy O O Dy O Ba O Dy", "tags": "0110011100010000110011011111000110010011100000101001011000011110001100111112112222211121222111121121222111221121222211221121212211222112221112121111111111111111111", "positions_angstrom": [[9.02, 7.674, 5.952], [6.07, 10.24, 11.361], [3.021, 7.353, 10.555], [6.569, 7.898, 8.562], [5.704, 0.952, 7.604], [4.651, 9.515, 11.017], [7.849, 9.255, 15.021], [2.571, 1.94, 9.35], [7.184, 9.766, 6.014], [5.627, 4.313, 5.386], [6.888, 3.154, 7.271], [1.625, 2.732, 11.623], [9.786, 10.264, 5.912], [10.114, 6.482, 6.29], [3.222, 9.884, 6.232], [6.782, 3.162, 5.642], [8.6, 7.883, 10.313], [2.603, 8.928, 12.614], [4.653, 4.762, 6.652], [9.652, 3.538, 5.927], [5.562, 5.965, 10.232], [0.507, 6.881, 10.404], [3.261, 10.345, 7.784], [5.964, 2.784, 9.602], [7.264, 10.452, 14.102], [1.921, 6.431, 9.725], [2.119, 9.896, 10.154], [9.67, 7.148, 11.289], [9.175, 4.836, 8.549], [6.327, 1.685, 5.152], [5.993, 0.391, 6.08], [8.118, 2.929, 11.2], [4.881, 1.645, 15.453], [0.166, 2.249, 5.785], [3.303, 5.57, 6.227], [9.015, 5.732, 11.867], [5.41, 5.811, 7.618], [2.508, 6.942, 6.644], [5.969, 0.67, 14.767], [4.888, 5.049, 11.439], [7.762, 8.78, 9.267], [2.224, 7.022, 8.237], [3.272, 8.268, 6.152], [9.987, 6.098, 7.882], [8.67, 9.215, 6.443], [1.891, 0.118, 5.611], [9.933, 8.016, 12.621], [4.352, 3.371, 7.488], [5.956, 1.338, 11.652], [10.084, 5.055, 5.48], [0.534, 0.724, 6.314], [9.796, 4.3, 9.958], [1.067, 7.062, 5.933], [3.389, 1.043, 15.103], [6.073, 4.051, 12.0], [8.748, 9.251, 8.064], [8.274, 3.358, 5.071], [9.363, 3.619, 7.51], [5.638, 2.512, 8.077], [3.887, 3.862, 10.908], [6.515, 2.76, 11.12], [8.476, 1.068, 13.938], [9.236, 4.11, 11.495], [4.597, 10.316, 5.512], [0.81, 0.624, 7.944], [6.348, 6.304, 8.818], [2.446, 3.284, 10.372], [3.128, 8.897, 11.094], [2.168, 0.381, 8.834], [7.698, 5.417, 8.813], [7.085, 9.994, 10.102], [1.99, 4.794, 9.704], [8.902, 3.044, 14.687], [0.008, 2.787, 15.733], [7.112, 8.795, 20.3], [1.991, 0.813, 23.497], [1.981, 10.297, 19.749], [8.863, 8.637, 18.333], [3.74, 7.212, 23.928], [3.74, 10.019, 23.869], [7.239, 10.021, 23.877], [7.242, 1.962, 23.927], [3.741, 4.77, 23.874], [7.25, 3.566, 20.284], [5.012, 6.6, 19.159], [0.039, 6.026, 19.464], [8.981, 4.816, 21.921], [8.285, 5.03, 14.773], [8.99, 7.538, 22.113], [8.99, 0.816, 23.499], [5.489, 10.064, 21.915], [5.016, 1.489, 17.114], [9.056, 0.767, 17.789], [3.754, 2.527, 18.408], [2.25, 1.149, 17.804], [1.991, 6.064, 23.501], [7.122, 0.717, 19.599], [5.447, 8.965, 18.143], [8.98, 10.065, 21.915], [10.31, 7.551, 16.447], [7.239, 4.772, 23.882], [5.49, 4.816, 21.92], [5.492, 0.815, 23.501], [5.456, 3.82, 18.127], [5.668, 4.898, 19.824], [3.638, 9.043, 20.304], [3.74, 1.96, 23.927], [0.242, 3.401, 22.401], [9.02, 4.676, 19.823], [1.879, 4.966, 19.709], [1.988, 4.812, 21.919], [7.344, 2.888, 15.961], [3.743, 8.65, 22.398], [1.992, 2.285, 22.109], [5.491, 7.537, 22.115], [1.988, 10.061, 21.914], [0.512, 7.626, 18.331], [6.995, 7.659, 18.523], [0.238, 10.02, 23.867], [0.242, 7.212, 23.927], [3.756, 3.915, 20.17], [0.325, 8.822, 20.173], [0.241, 8.649, 22.397], [1.671, 9.254, 18.011], [7.241, 3.406, 22.404], [8.979, 10.244, 19.683], [7.242, 7.214, 23.929], [3.742, 3.401, 22.401], [0.233, 0.858, 19.768], [4.19, 7.174, 17.296], [0.242, 1.961, 23.926], [8.989, 6.066, 23.504], [5.493, 2.288, 22.115], [7.518, 6.003, 19.521], [5.385, 10.078, 19.822], [5.492, 6.065, 23.505], [8.991, 2.289, 22.113], [0.24, 4.77, 23.872], [3.897, 1.069, 19.768], [2.41, 10.24, 16.241], [8.981, 3.614, 18.197], [1.991, 7.535, 22.111], [2.104, 3.728, 18.172], [7.24, 8.654, 22.401], [0.767, 10.18, 15.239], [6.765, 9.702, 12.722], [0.434, 0.122, 12.559], [3.124, 7.151, 14.026], [0.255, 2.356, 17.931], [6.306, 6.731, 16.894], [9.876, 3.564, 12.883], [4.088, 5.93, 15.791], [9.425, 9.665, 16.3], [3.398, 8.521, 15.952], [4.28, 5.856, 12.686], [9.822, 6.586, 14.391], [2.343, 6.575, 18.405], [0.336, 3.65, 20.256], [6.162, 4.796, 15.691], [1.338, 6.049, 14.149], [2.24, 3.604, 13.985], [4.781, 3.191, 15.024], [7.238, 2.27, 18.018]]}, "structure_after_r2SCAN": {"cell_angstrom": [10.5, 10.5, 29.0], "elements": "O Si O O O O O O O O O O O Si Si Si O O Si Si O O O O Si Si O Si Si O Si O Si O O O O Si O Si Si O O O Si O O O O O Si O O O O O O O Si O Si O Si O O Si Si Si Si O O O Hf O O Hf Hf O O O O O O O O O O O O Hf O O O Hf O Hf O O O O O O Hf O Hf O O Hf Hf Hf O O Hf O O O Hf Hf O O O O Hf O Hf Hf O Hf O Hf O Hf O O Hf Hf O O O Hf O O O Hf O O Ba Dy Dy O O O Dy O O Dy O O Dy O Ba O Dy", "tags": "0110011100010000110011011111000110010011100000101001011000011110001100111112112222211121222111121121222111221121222211221121212211222112221112121111111111111111111", "positions_angstrom": [[9.02, 7.674, 5.952], [6.027, 10.176, 11.233], [3.007, 7.287, 10.614], [6.569, 7.898, 8.562], [5.704, 0.952, 7.604], [4.601, 9.512, 10.818], [7.398, 9.102, 15.002], [2.623, 1.918, 9.368], [7.184, 9.766, 6.014], [5.627, 4.313, 5.386], [6.888, 3.154, 7.271], [1.571, 2.718, 11.557], [9.786, 10.264, 5.912], [10.114, 6.482, 6.29], [3.222, 9.884, 6.232], [6.782, 3.162, 5.642], [8.571, 7.822, 10.243], [2.567, 9.0, 12.512], [4.653, 4.762, 6.652], [9.652, 3.538, 5.927], [5.601, 5.926, 10.242], [0.504, 6.854, 10.357], [3.261, 10.345, 7.784], [5.836, 2.799, 9.609], [7.014, 10.267, 13.965], [1.922, 6.397, 9.706], [2.054, 9.832, 10.078], [9.653, 7.12, 11.211], [9.175, 4.836, 8.549], [6.327, 1.685, 5.152], [5.993, 0.391, 6.08], [8.099, 2.895, 10.957], [4.657, 1.601, 15.063], [0.166, 2.249, 5.785], [3.303, 5.57, 6.227], [9.013, 5.678, 11.771], [5.41, 5.811, 7.618], [2.508, 6.942, 6.644], [5.707, 0.61, 14.36], [4.979, 5.013, 11.468], [7.762, 8.767, 9.237], [2.224, 7.022, 8.237], [3.272, 8.268, 6.152], [9.987, 6.098, 7.882], [8.67, 9.215, 6.443], [1.891, 0.118, 5.611], [9.843, 8.017, 12.524], [4.352, 3.371, 7.488], [5.98, 1.264, 11.589], [10.084, 5.055, 5.48], [0.534, 0.724, 6.314], [9.862, 4.278, 9.902], [1.067, 7.062, 5.933], [3.175, 0.993, 14.691], [6.123, 3.944, 12.011], [8.748, 9.251, 8.064], [8.274, 3.358, 5.071], [9.363, 3.619, 7.51], [5.638, 2.512, 8.077], [3.847, 3.928, 11.012], [6.511, 2.686, 11.06], [8.339, 0.775, 13.923], [9.212, 4.056, 11.377], [4.597, 10.316, 5.512], [0.81, 0.624, 7.944], [6.348, 6.304, 8.818], [2.46, 3.286, 10.373], [3.093, 8.898, 11.014], [2.168, 0.381, 8.834], [7.698, 5.417, 8.813], [7.098, 10.012, 10.018], [2.023, 4.768, 9.651], [8.663, 2.955, 14.452], [-0.219, 2.677, 15.443], [6.849, 8.751, 19.708], [1.726, 0.787, 22.932], [1.771, 10.299, 19.23], [8.646, 8.63, 17.801], [3.475, 7.186, 23.364], [3.474, 9.993, 23.305], [6.973, 9.995, 23.312], [6.976, 1.936, 23.363], [3.475, 4.744, 23.31], [6.998, 3.564, 19.723], [4.778, 6.626, 18.666], [-0.212, 5.999, 18.944], [8.715, 4.79, 21.356], [8.136, 4.932, 14.432], [8.724, 7.512, 21.549], [8.724, 0.79, 22.935], [5.224, 10.038, 21.351], [4.787, 1.423, 16.713], [8.794, 0.778, 17.333], [3.5, 2.516, 17.946], [2.0, 1.109, 17.359], [1.725, 6.038, 22.937], [6.847, 0.705, 19.1], [5.185, 8.948, 17.569], [8.714, 10.039, 21.35], [10.117, 7.582, 15.989], [6.973, 4.746, 23.318], [5.224, 4.79, 21.355], [5.226, 0.789, 22.936], [5.159, 3.784, 17.664], [5.426, 4.912, 19.277], [3.382, 9.008, 19.74], [3.475, 1.934, 23.362], [-0.024, 3.375, 21.837], [8.744, 4.701, 19.256], [1.622, 4.94, 19.168], [1.723, 4.786, 21.354], [6.962, 2.864, 15.471], [3.477, 8.624, 21.834], [1.726, 2.26, 21.545], [5.225, 7.511, 21.551], [1.722, 10.035, 21.349], [0.248, 7.636, 17.886], [6.75, 7.667, 17.853], [-0.027, 9.994, 23.302], [-0.024, 7.186, 23.362], [3.481, 3.899, 19.651], [0.041, 8.781, 19.658], [-0.024, 8.623, 21.832], [1.471, 9.206, 17.53], [6.975, 3.38, 21.839], [8.693, 10.207, 19.161], [6.976, 7.188, 23.365], [3.476, 3.375, 21.836], [-0.021, 0.794, 19.31], [3.895, 7.094, 16.848], [-0.023, 1.935, 23.361], [8.724, 6.04, 22.94], [5.227, 2.262, 21.55], [7.264, 6.002, 18.871], [5.142, 10.043, 19.256], [5.226, 6.039, 22.94], [8.725, 2.263, 21.548], [-0.026, 4.744, 23.308], [3.641, 1.05, 19.306], [2.217, 10.171, 15.801], [8.721, 3.628, 17.645], [1.725, 7.509, 21.547], [1.861, 3.71, 17.63], [6.975, 8.629, 21.836], [0.602, 10.188, 14.798], [6.663, 9.507, 12.553], [0.38, 0.253, 12.323], [2.943, 7.063, 13.678], [0.003, 2.319, 17.625], [5.978, 6.632, 16.33], [9.766, 3.381, 12.725], [3.684, 5.789, 15.424], [9.222, 9.737, 15.812], [3.163, 8.431, 15.481], [4.622, 5.843, 12.802], [9.682, 6.475, 14.135], [2.081, 6.55, 17.944], [0.062, 3.61, 19.682], [5.828, 4.854, 14.897], [1.171, 5.94, 13.717], [1.951, 3.532, 14.023], [4.492, 3.135, 14.629], [6.954, 2.308, 17.559]]}, "notes_on_the_results": {"known_limit": "Where our DFT code holds a lanthanide's 4f shell in the core, it uses pslibrary's PAW files with an added f projector. That projector was set by agreement with VASP, so a repeat in VASP isn't wholly independent. "}, "run_times": ["melt and quench of 2 cells with the learned potential PET-MAD, 64 runs (163 atoms): 2,041 to 4,757 s each on 4 vCPUs (AMD EPYC, Intel Xeon).", "r²SCAN relaxation in our DFT code, 128 runs (163 atoms): 119 to 1,450 s each on 16 vCPUs (AMD EPYC, Intel Xeon).", "HSE06 single point in our DFT code, 4 runs (163 atoms): 458 to 1,595 s each on 16 vCPUs (AMD EPYC, Intel Xeon)."]}